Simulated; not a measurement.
{"film": "amorphous In–Ga oxide (In:Ga = 1:2)", "defect": "none", "method": "Plane-wave PAW DFT in VASP 6.6.1, with the potentials In_d, Ga_d_GW, Zn, O and H, at 450 eV, in a periodic amorphous cell of about 72 metal atoms, made self-consistent at the one k-point (¼, ¼, ¼). Each run begins with a rough one in PBEsol, which in a charged cell gives a BRMIX warning, as it starts from neutral atoms. Every run is a single point at a structure that r²SCAN relaxed in our DFT code, in a cell that a learned potential had quenched. The O K edge is the absorption of X-rays by one O's 1s electron, in the dipole approximation, as the mean of three polarisations. The cell is made self-consistent, without spin, with a whole 1s electron or half of one taken from that O and from the cell, in the meta-GGA r²SCAN or LAK. With that density held, the empty levels are found at four special k-points. A line's energy is its level, plus the cost in total energy of the whole hole in the same functional, plus one constant for each method, which puts crystalline ZnO's highest peak at 537.6 eV, the median of seven published spectra, which span 1.1 eV. Lines are Gaussians, 1 eV wide at half height, and there are no vibrations or excitations of a second electron. Everything is for 528 to 548 eV. The edge is where the cross-section first reaches 0.25 Mb, the mean energy is weighted by it, and a peak is a maximum that stands out by 3% of the highest. An initial-state shift is the depth of r²SCAN's 1s level with no hole, less the mean in the perfect cell. The O were drawn at random. In, Ga and Zn count as bonded to O within 2.65, 2.35 and 2.5 Å, and to H within 2.45, 2.2 and 2.25, and H to O within 1.3.", "film's_making": "The film is modelled by 8 cubic, periodic and stoichiometric cells of 180 atoms, with no surface and no hydrogen of their own. A learned potential cooled each from a melt, at 10 K/ps from 1,900 to 700 K, at no pressure. r²SCAN relaxed the cells to zero pressure, though a cube keeps a shear stress of about 1 GPa, and aged them: it put a vacancy (neutral, and +2) or a proton at each O, or a hydride beside each metal atom, relaxed, undid that and relaxed again, and kept any form that was over 0.04 eV lower with no O–O or metal–metal bond. A wider search can still find lower ones. A sputtered or ALD film isn't made so, and its structure may differ.", "known_errors": "At three sites in r²SCAN with a whole hole, a 3×3×3 mesh in place of the four k-points changed the cross-section by 1% on average, and moved the edge and peaks by at most 0.1 eV, though a faint peak can come or go. No larger cell was tried, and no second code has repeated a spectrum.", "lab_check": "Six measured peaks of crystalline β-Ga₂O₃, In₂O₃ and Mg(OH)₂ were compared with our nearest ones. On the scale that we had fixed beforehand, from the highest peaks of ZnO and MgO, r²SCAN's with a whole hole were 1.0 eV off on average, or 30% of the peaks' spacing, which misses our bar of 15%. That matched different peaks of MgO, so after seeing the spectra we set the scale here on ZnO alone. On it the miss is 0.5 eV (15%) with a whole hole in either functional, which is no fresh test. Half a hole does as well on the oxides, but gives no separate first peak in the hydroxide. The heights weren't checked, and we found no measured spectrum of a film like these or of a defect.", "series": "O K edges: perfect cells of amorphous In–Ga oxide (In:Ga = 1:2)", "cell": {"name": "cell 3", "atoms": "In24 Ga48 O108", "side_Å": 12.97, "film's_density_g/cm³": 5.82}, "atoms": [{"O": "atom 131", "neighbours_(and_how_many_O_each_metal_has)": "Ga at 1.84 Å (4 O), Ga at 1.84 Å (4 O), Ga at 1.89 Å (5 O)", "initial-state_shift_in_r²SCAN_eV": 0.76, "cross-section_in_Mb_at_every_0.5_eV_from_528_eV": {"r²SCAN, whole hole": "0.00 0.00 0.00 0.00 0.00 0.00 0.00 0.00 0.01 0.04 0.12 0.28 0.47 0.69 1.00 1.27 1.31 1.20 1.15 1.12 1.09 1.02 0.90 0.78 0.68 0.56 0.47 0.46 0.44 0.38 0.34 0.31 0.27 0.25 0.27 0.32 0.34 0.33 0.31 0.29 0.26"}, "peaks_in_eV_(and_Mb)": {"r²SCAN, whole hole": "535.8 (1.33), 546.0 (0.34)", "r²SCAN, half a hole": "537.4 (1.37), 545.6 (0.41)", "LAK, whole hole": "535.8 (1.30), 545.8 (0.32)"}, "edge_eV": {"r²SCAN, whole hole": 533.42, "r²SCAN, half a hole": 533.64, "LAK, whole hole": 533.37}, "mean_energy_eV": {"r²SCAN, whole hole": 538.89, "r²SCAN, half a hole": 539.48, "LAK, whole hole": 538.85}}, {"O": "atom 137", "neighbours_(and_how_many_O_each_metal_has)": "Ga at 1.83 Å (4 O), In at 2.08 Å (5 O), In at 2.20 Å (6 O)", "initial-state_shift_in_r²SCAN_eV": -0.54, "cross-section_in_Mb_at_every_0.5_eV_from_528_eV": {"r²SCAN, whole hole": "0.00 0.00 0.00 0.00 0.00 0.01 0.04 0.13 0.29 0.52 0.74 0.87 0.83 0.73 0.70 0.66 0.65 0.79 1.08 1.13 0.99 0.90 0.79 0.66 0.54 0.44 0.38 0.35 0.33 0.30 0.28 0.26 0.25 0.25 0.26 0.28 0.29 0.31 0.34 0.34 0.34"}, "peaks_in_eV_(and_Mb)": {"r²SCAN, whole hole": "533.6 (0.88), 537.3 (1.16)", "r²SCAN, half a hole": "535.0 (0.77), 537.8 (1.28)", "LAK, whole hole": "533.6 (0.85), 537.3 (1.13)"}, "edge_eV": {"r²SCAN, whole hole": 531.89, "r²SCAN, half a hole": 531.83, "LAK, whole hole": 531.86}, "mean_energy_eV": {"r²SCAN, whole hole": 538.29, "r²SCAN, half a hole": 538.63, "LAK, whole hole": 538.26}}, {"O": "atom 143", "neighbours_(and_how_many_O_each_metal_has)": "In at 2.08 Å (5 O), In at 2.09 Å (5 O), In at 2.15 Å (5 O)", "initial-state_shift_in_r²SCAN_eV": -0.41, "cross-section_in_Mb_at_every_0.5_eV_from_528_eV": {"r²SCAN, whole hole": "0.00 0.00 0.00 0.00 0.01 0.05 0.17 0.42 0.82 1.09 0.96 0.74 0.60 0.54 0.55 0.61 0.60 0.53 0.50 0.55 0.63 0.66 0.62 0.59 0.57 0.57 0.54 0.47 0.38 0.34 0.36 0.39 0.40 0.39 0.35 0.32 0.31 0.32 0.35 0.40 0.45"}, "peaks_in_eV_(and_Mb)": {"r²SCAN, whole hole": "532.5 (1.09), 535.7 (0.62), 538.4 (0.66), 544.2 (0.40)", "r²SCAN, half a hole": "533.0 (1.08), 535.7 (0.75), 538.3 (0.83), 540.6 (0.72), 543.8 (0.47)", "LAK, whole hole": "532.5 (1.04), 535.5 (0.59), 538.3 (0.63), 543.5 (0.38)"}, "edge_eV": {"r²SCAN, whole hole": 531.2, "r²SCAN, half a hole": 531.11, "LAK, whole hole": 531.14}, "mean_energy_eV": {"r²SCAN, whole hole": 538.3, "r²SCAN, half a hole": 538.37, "LAK, whole hole": 538.27}}, {"O": "atom 162", "neighbours_(and_how_many_O_each_metal_has)": "Ga at 1.91 Å (5 O), In at 2.07 Å (5 O), In at 2.15 Å (7 O)", "initial-state_shift_in_r²SCAN_eV": -0.8, "cross-section_in_Mb_at_every_0.5_eV_from_528_eV": {"r²SCAN, whole hole": "0.00 0.00 0.00 0.00 0.00 0.02 0.07 0.17 0.35 0.64 0.88 0.91 0.76 0.60 0.55 0.61 0.74 0.79 0.71 0.71 0.74 0.74 0.72 0.67 0.63 0.61 0.58 0.57 0.55 0.49 0.39 0.32 0.33 0.32 0.31 0.31 0.33 0.36 0.38 0.39 0.40"}, "peaks_in_eV_(and_Mb)": {"r²SCAN, whole hole": "533.3 (0.92), 536.4 (0.79), 538.2 (0.75)", "r²SCAN, half a hole": "533.6 (0.92), 536.2 (0.85), 538.4 (0.87)", "LAK, whole hole": "533.4 (0.92), 536.3 (0.73), 538.2 (0.72)"}, "edge_eV": {"r²SCAN, whole hole": 531.77, "r²SCAN, half a hole": 531.69, "LAK, whole hole": 531.77}, "mean_energy_eV": {"r²SCAN, whole hole": 538.67, "r²SCAN, half a hole": 538.93, "LAK, whole hole": 538.69}}, {"O": "atom 159", "neighbours_(and_how_many_O_each_metal_has)": "Ga at 1.92 Å (5 O), In at 2.13 Å (6 O), In at 2.14 Å (6 O), In at 2.38 Å (6 O)", "initial-state_shift_in_r²SCAN_eV": -0.3, "cross-section_in_Mb_at_every_0.5_eV_from_528_eV": {"r²SCAN, whole hole": "0.00 0.00 0.00 0.00 0.00 0.01 0.04 0.11 0.29 0.56 0.81 0.99 1.04 0.82 0.58 0.53 0.65 0.68 0.59 0.59 0.61 0.59 0.69 0.85 0.86 0.76 0.73 0.68 0.57 0.46 0.36 0.35 0.38 0.37 0.35 0.35 0.34 0.32 0.30 0.28 0.29"}, "peaks_in_eV_(and_Mb)": {"r²SCAN, whole hole": "533.8 (1.05), 536.3 (0.69), 539.7 (0.88), 544.1 (0.38)", "r²SCAN, half a hole": "534.0 (0.96), 537.5 (0.70), 539.6 (1.00)", "LAK, whole hole": "533.8 (1.00), 536.2 (0.68), 539.7 (0.84), 544.0 (0.39)"}, "edge_eV": {"r²SCAN, whole hole": 531.92, "r²SCAN, half a hole": 531.72, "LAK, whole hole": 531.89}, "mean_energy_eV": {"r²SCAN, whole hole": 538.69, "r²SCAN, half a hole": 538.93, "LAK, whole hole": 538.69}}, {"O": "atom 106", "neighbours_(and_how_many_O_each_metal_has)": "Ga at 1.82 Å (5 O), Ga at 1.89 Å (5 O), Ga at 2.04 Å (5 O)", "initial-state_shift_in_r²SCAN_eV": -0.34, "cross-section_in_Mb_at_every_0.5_eV_from_528_eV": {"r²SCAN, whole hole": "0.00 0.00 0.00 0.00 0.00 0.00 0.01 0.03 0.08 0.17 0.32 0.53 0.95 1.38 1.43 1.12 0.77 0.65 0.63 0.65 0.67 0.66 0.62 0.60 0.58 0.56 0.58 0.55 0.50 0.44 0.42 0.45 0.45 0.42 0.38 0.38 0.40 0.40 0.39 0.39 0.36"}, "peaks_in_eV_(and_Mb)": {"r²SCAN, whole hole": "534.8 (1.47), 538.1 (0.68)", "r²SCAN, half a hole": "535.2 (1.39), 537.9 (0.84)", "LAK, whole hole": "534.8 (1.45)"}, "edge_eV": {"r²SCAN, whole hole": 532.77, "r²SCAN, half a hole": 533.02, "LAK, whole hole": 532.74}, "mean_energy_eV": {"r²SCAN, whole hole": 538.98, "r²SCAN, half a hole": 539.35, "LAK, whole hole": 538.95}}, {"O": "atom 103", "neighbours_(and_how_many_O_each_metal_has)": "Ga at 1.88 Å (4 O), Ga at 1.94 Å (4 O), In at 2.23 Å (6 O), In at 2.31 Å (6 O)", "initial-state_shift_in_r²SCAN_eV": 0.7, "cross-section_in_Mb_at_every_0.5_eV_from_528_eV": {"r²SCAN, whole hole": "0.00 0.00 0.00 0.00 0.00 0.00 0.00 0.00 0.02 0.08 0.23 0.54 1.09 1.47 1.23 0.97 0.90 0.92 0.99 1.02 0.89 0.73 0.70 0.67 0.60 0.60 0.59 0.51 0.40 0.31 0.29 0.30 0.31 0.27 0.25 0.26 0.26 0.26 0.28 0.31 0.32"}, "peaks_in_eV_(and_Mb)": {"r²SCAN, whole hole": "534.5 (1.47), 537.4 (1.02)", "r²SCAN, half a hole": "534.6 (1.19), 537.4 (1.25)", "LAK, whole hole": "534.5 (1.43), 537.2 (0.98)"}, "edge_eV": {"r²SCAN, whole hole": 533.04, "r²SCAN, half a hole": 533.03, "LAK, whole hole": 533.03}, "mean_energy_eV": {"r²SCAN, whole hole": 538.47, "r²SCAN, half a hole": 538.88, "LAK, whole hole": 538.45}}, {"O": "atom 100", "neighbours_(and_how_many_O_each_metal_has)": "Ga at 1.89 Å (6 O), In at 2.06 Å (5 O), In at 2.11 Å (5 O)", "initial-state_shift_in_r²SCAN_eV": -0.4, "cross-section_in_Mb_at_every_0.5_eV_from_528_eV": {"r²SCAN, whole hole": "0.00 0.00 0.00 0.00 0.00 0.02 0.06 0.16 0.34 0.57 0.83 0.93 0.80 0.65 0.54 0.48 0.48 0.58 0.74 0.78 0.75 0.74 0.78 0.93 0.90 0.71 0.59 0.57 0.58 0.55 0.50 0.44 0.39 0.36 0.32 0.30 0.31 0.31 0.30 0.29 0.27"}, "peaks_in_eV_(and_Mb)": {"r²SCAN, whole hole": "533.4 (0.93), 537.3 (0.78), 539.7 (0.95)", "r²SCAN, half a hole": "533.2 (0.87), 539.7 (1.12)", "LAK, whole hole": "533.4 (0.91), 537.3 (0.75), 539.7 (0.91)"}, "edge_eV": {"r²SCAN, whole hole": 531.78, "r²SCAN, half a hole": 531.68, "LAK, whole hole": 531.74}, "mean_energy_eV": {"r²SCAN, whole hole": 538.77, "r²SCAN, half a hole": 539.08, "LAK, whole hole": 538.75}}], "mean_spectrum_of_those_atoms": {"cross-section_in_Mb_at_every_0.5_eV_from_528_eV": {"r²SCAN, whole hole": "0.00 0.00 0.00 0.00 0.00 0.01 0.05 0.13 0.27 0.46 0.61 0.72 0.82 0.86 0.82 0.78 0.76 0.77 0.80 0.82 0.80 0.75 0.73 0.72 0.67 0.60 0.56 0.52 0.47 0.41 0.37 0.35 0.35 0.33 0.31 0.31 0.32 0.33 0.33 0.34 0.34", "r²SCAN, half a hole": "0.00 0.00 0.00 0.00 0.01 0.03 0.08 0.16 0.29 0.45 0.59 0.68 0.74 0.79 0.80 0.81 0.82 0.85 0.91 0.95 0.95 0.93 0.94 0.92 0.85 0.80 0.77 0.70 0.61 0.53 0.48 0.45 0.43 0.39 0.38 0.38 0.38 0.38 0.38 0.38 0.38", "LAK, whole hole": "0.00 0.00 0.00 0.00 0.00 0.02 0.05 0.14 0.28 0.45 0.60 0.71 0.81 0.85 0.82 0.77 0.75 0.75 0.78 0.79 0.76 0.72 0.69 0.69 0.64 0.58 0.54 0.50 0.45 0.41 0.37 0.35 0.34 0.32 0.31 0.31 0.32 0.32 0.32 0.33 0.33"}, "peaks_in_eV_(and_Mb)": {"r²SCAN, whole hole": "534.5 (0.86), 537.4 (0.82)", "r²SCAN, half a hole": "537.7 (0.96)", "LAK, whole hole": "534.5 (0.85), 537.4 (0.79)"}, "edge_eV": {"r²SCAN, whole hole": 531.93, "r²SCAN, half a hole": 531.86, "LAK, whole hole": 531.9}, "mean_energy_eV": {"r²SCAN, whole hole": 538.64, "r²SCAN, half a hole": 538.96, "LAK, whole hole": 538.62}}, "run_times": ["r²SCAN ground state, with core levels and field gradients, in VASP (180 atoms): 1,068 s on 16 vCPUs (Intel Xeon).", "r²SCAN single point with a core hole, and its absorption at that density, in VASP, 8 runs (180 atoms): 2,298 to 3,430 s each on 16 vCPUs (AMD EPYC, Intel Xeon).", "r²SCAN single point with half a core hole, and its absorption at that density, in VASP, 8 runs (180 atoms): 2,294 to 3,717 s each on 16 vCPUs (AMD EPYC, Intel Xeon).", "LAK single point with a core hole, and its absorption at that density, in VASP, 8 runs (180 atoms): 1,831 to 3,721 s each on 16 vCPUs (AMD EPYC, Intel Xeon).", "LAK ground state, with core levels and field gradients, in VASP (180 atoms): 976 s on 16 vCPUs (Intel Xeon)."]}